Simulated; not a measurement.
{"material": "Hf₂Au on AlGaN₂(10-10)", "family": "contacts to nitride semiconductors", "design": {"semiconductor": "AlGaN2", "face": "(10-10)", "contact": "Hf2Au"}, "name": "Hf₂Au on AlGaN₂(10-10)", "semiconductor": "AlGaN2", "semiconductor_face": "(10-10)", "contact": "Hf2Au", "contact_structure": "relaxed from COD 1510176", "contact_space_group": "I4/mmm", "spin": "none, so any magnetic order is left out", "terminating_element": null, "segregated_element": null, "method": "Periodic cells of alternating semiconductor and contact, each with two interfaces and its own orientation of the contact, which takes the strain. The learned potential PET-MAD chose each cell's endings and arrangement. Our DFT code then relaxed all but the semiconductor's middle in r²SCAN (PAW, 480 eV). A barrier joins r²SCAN's Fermi level to the bulk's HSE06 band edges through the electrostatic potential in that middle, with spin–orbit coupling in the valence edge. It is the named face's, and the interface energy is the mean of that face's and the opposite one's. The interface energy is against the bulk semiconductor and the strained contact, whose strain energy is the learned potential's, at the chemical potentials given, which are in the middle of any range that is left free, and against the pure element for any added atoms. That with no reservoir has each cell at the potentials that favour it least, of those that the two crystals allow with the difference between the two mixed elements held as given. A relaxation has settled once its forces are under 0.12 eV/Å and the next step promises under 0.03 eV, or once they are under 0.35 eV/Å and two steps have gained under 0.03 eV.", "check_against_measurements": {"summary": "This method failed its comparison with measurements on such contacts. Against published electron barriers of 13 contacts on GaN and AlN, it was 1.16 eV off (root mean square), though studies of n-type and p-type layers differ by more than that among themselves. Within one study, the difference between two contacts was 1.00 eV off, which is worse than the 0.42 eV of predicting none. AlGaN₂, BN, most compounds and interface energies are unchecked. That comparison came before the search was made to favour stoichiometric faces, and a rerun of most of its cases was still worse than predicting none. The calculated gaps of GaN and AlN are 3.15 and 5.61 eV, against a measured 3.43 (Liu et al., MRS Proceedings) and 6.02 (Physical Review B 82, 075208, 2010). So these values are this method's, and aren't known to be a real contact's.", "properties": {}}, "notes": ["this face is nonpolar, but the ordered crystal's two sides differ, so the barrier is one side's, and is rough, as the potential's slope in the semiconductor's middle is followed in a straight line to the face", "every interface is clean and at 0 K; the search lets the outer 3 to 4 Å of each crystal mix, which for a reactive metal can take up most or all of the contact, as that may be only 11 Å thick", "the search is short and can miss the lowest arrangement, and the barriers have no image lowering or band bending", "the k-mesh is shifted to leave out the zone's centre, so states at a band's very edge aren't sampled; a negative barrier means that the Fermi level lies in the band, and its size is rough", "VASP supplied the band edges' small steps from the k-mesh to the true extrema, and the spin–orbit shift", "the two mixed elements' chemical potentials differ as the energies of formation of AlN and GaN do, or as nearly as the contact allows", "in choosing the cells, any more or less N than a stoichiometric face has was priced at whichever end of the semiconductor's range of chemical potentials favours it least", "AlGaN₂ is an ordered crystal, which stands for the alloy with equal parts"], "caution": "Some of these results are doubtful; see the notes after them.", "electron_barrier_eV": 1.51, "hole_barrier_eV": 2.68, "hse06_band_gap_eV": 4.18, "interface_energy_J_per_m2": -0.44, "interface_energy_with_no_reservoir_J_per_m2": -0.03, "values_are": "means over the cells", "cells_without_a_result": 0, "barrier_standard_error_eV": 0.27, "barrier_standard_error_is": "from the 0.27 eV by which such a contact's cells usually scatter", "chemical_potentials_against_the_elements_eV": {"Al": -2.6, "Ga": -0.65, "N": -0.65, "Hf": -0.35, "Au": -0.69}, "cells": [{"contact_face": "(001)", "contact_strains_percent": [5.3, -2.6], "area_angstrom2": 64.1, "formula": "Al36Au13Ga37Hf28N77", "electron_barrier_eV": 1.51, "hole_barrier_eV": 2.68, "interface_energy_J_per_m2": -0.44, "rough_electron_barrier_at_the_opposite_face_eV": 1.39, "k_mesh": [4, 4, 1], "largest_force_eV_per_angstrom": 0.077, "relaxation_settled": true, "thickest_mixed_layer_angstrom": 1.7, "contact_atoms": 41, "contact_atoms_over_3.6_angstrom_from_the_semiconductors": 22, "structure_from_the_learned_potential": {"lattice_angstrom": [[6.291, 0.0, 0.0], [0.0, 10.195, 0.0], [-3.021, 0.461, 38.494]], "species": ["Au", "Au", "Au", "Au", "Au", "Au", "Hf", "Au", "Hf", "Hf", "Hf", "Hf", "Ga", "Ga", "N", "N", "Ga", "Ga", "N", "N", "N", "N", "Al", "Al", "Al", "Al", "N", "N", "N", "N", "Ga", "Ga", "N", "N", "Ga", "Ga", "Al", "N", "Al", "N", "Al", "Al", "N", "N", "N", "N", "N", "N", "Ga", "Ga", "Ga", "Ga", "Al", "N", "Al", "N", "Al", "N", "Al", "N", "Ga", "N", "Ga", "N", "Ga", "N", "Ga", "N", "Al", "N", "Al", "N", "Al", "N", "Al", "N", "Ga", "N", "Ga", "N", "Ga", "N", "Ga", "N", "Al", "N", "Al", "N", "Al", "N", "Al", "N", "Ga", "N", "Ga", "N", "Ga", "N", "Ga", "N", "Al", "N", "Al", "N", "Al", "N", "Al", "N", "Ga", "N", "Ga", "N", "Ga", "N", "Ga", "N", "Al", "N", "Al", "N", "Al", "N", "Al", "N", "Ga", "N", "Ga", "N", "Ga", "N", "Ga", "N", "Al", "Al", "Al", "Al", "N", "N", "N", "N", "N", "N", "Ga", "Ga", "N", "N", "Ga", "Ga", "Al", "Al", "Al", "N", "N", "Al", "N", "N", "N", "N", "N", "N", "Ga", "Hf", "Hf", "Hf", "N", "Hf", "Hf", "Hf", "Hf", "Hf", "Hf", "Hf", "Hf", "Au", "Au", "Au", "Au", "Au", "Au", "Hf", "Hf", "Hf", "Hf", "Hf", "Hf", "Hf", "Hf", "Hf", "Hf", "Hf", "Hf"], "cartesian_positions_angstrom": [[6.284, 10.013, -16.796], [3.152, 10.012, -16.796], [0.055, 6.075, -16.625], [3.089, 6.077, -16.623], [3.195, 3.042, -16.102], [6.242, 3.04, -16.101], [1.573, 8.17, -15.501], [4.719, 8.029, -15.12], [1.572, 1.098, -14.488], [4.718, 0.551, -14.445], [4.718, 5.151, -14.378], [1.572, 4.918, -14.31], [0.166, 7.615, -13.237], [2.985, 7.616, -13.236], [3.122, 0.724, -13.173], [0.022, 0.727, -13.172], [3.356, 2.82, -13.168], [6.087, 2.821, -13.169], [-0.0, 5.535, -13.088], [3.143, 5.532, -13.088], [6.291, 8.304, -11.439], [3.145, 8.304, -11.438], [3.138, 10.213, -11.382], [0.008, 10.213, -11.382], [6.288, 5.086, -11.248], [3.149, 5.086, -11.248], [6.282, 3.208, -11.282], [3.154, 3.208, -11.281], [4.718, 0.556, -10.473], [1.573, 0.556, -10.468], [4.718, 7.653, -10.483], [1.573, 7.653, -10.46], [1.573, 5.693, -10.409], [4.718, 5.696, -10.406], [1.572, 2.517, -10.434], [4.718, 2.516, -10.39], [4.719, 10.192, -8.629], [4.718, 8.303, -8.666], [1.573, 10.197, -8.627], [1.572, 8.307, -8.656], [1.573, 5.098, -8.588], [4.719, 5.105, -8.585], [1.572, 3.201, -8.625], [4.718, 3.208, -8.603], [6.29, 0.576, -7.73], [3.146, 0.576, -7.73], [3.144, 5.68, -7.707], [0.001, 5.68, -7.707], [6.289, 7.644, -7.726], [3.147, 7.644, -7.726], [0.003, 2.541, -7.702], [3.142, 2.541, -7.702], [3.146, 0.008, -5.899], [3.146, 8.309, -5.917], [3.146, 5.107, -5.887], [3.144, 3.212, -5.901], [0.0, 0.008, -5.899], [-0.001, 8.309, -5.917], [0.001, 5.107, -5.887], [0.001, 3.212, -5.901], [1.573, 7.647, -4.994], [1.573, 5.681, -4.994], [1.573, 2.55, -4.994], [1.573, 0.584, -4.994], [4.718, 7.647, -4.994], [4.718, 5.681, -4.994], [4.718, 2.55, -4.994], [4.718, 0.584, -4.994], [4.718, 0.012, -3.178], [4.718, 8.314, -3.178], [4.718, 5.109, -3.178], [4.718, 3.217, -3.178], [1.573, 0.012, -3.178], [1.573, 8.314, -3.178], [1.573, 5.109, -3.178], [1.573, 3.217, -3.178], [3.145, 7.647, -2.27], [3.145, 5.681, -2.27], [3.145, 2.55, -2.27], [3.145, 0.584, -2.27], [0.0, 7.647, -2.27], [0.0, 5.681, -2.27], [0.0, 2.55, -2.27], [0.0, 0.584, -2.27], [0.0, 0.012, -0.454], [0.0, 8.314, -0.454], [0.0, 5.109, -0.454], [0.0, 3.217, -0.454], [3.145, 0.012, -0.454], [3.145, 8.314, -0.454], [3.145, 5.109, -0.454], [3.145, 3.217, -0.454], [4.718, 7.647, 0.454], [4.718, 5.681, 0.454], [4.718, 2.55, 0.454], [4.718, 0.584, 0.454], [1.573, 7.647, 0.454], [1.573, 5.681, 0.454], [1.573, 2.55, 0.454], [1.573, 0.584, 0.454], [1.573, 0.012, 2.27], [1.573, 8.314, 2.27], [1.573, 5.109, 2.27], [1.573, 3.217, 2.27], [4.718, 0.012, 2.27], [4.718, 8.314, 2.27], [4.718, 5.109, 2.27], [4.718, 3.217, 2.27], [0.0, 7.647, 3.178], [0.0, 5.681, 3.178], [0.0, 2.55, 3.178], [0.0, 0.584, 3.178], [3.145, 7.647, 3.178], [3.145, 5.681, 3.178], [3.145, 2.55, 3.178], [3.145, 0.584, 3.178], [3.145, 0.012, 4.994], [3.145, 8.314, 4.994], [3.145, 5.109, 4.994], [3.145, 3.217, 4.994], [0.0, 0.012, 4.994], [0.0, 8.314, 4.994], [0.0, 5.109, 4.994], [0.0, 3.217, 4.994], [1.571, 7.657, 5.901], [1.572, 5.69, 5.894], [1.573, 2.548, 5.885], [1.573, 0.584, 5.922], [4.718, 7.652, 5.894], [4.718, 5.686, 5.899], [4.719, 2.551, 5.887], [4.72, 0.588, 5.916], [1.572, 5.112, 7.676], [4.72, 5.111, 7.687], [4.726, 10.202, 7.714], [1.578, 10.205, 7.725], [1.573, 3.214, 7.721], [4.711, 8.314, 7.731], [4.721, 3.214, 7.726], [1.559, 8.318, 7.749], [3.141, 5.691, 8.583], [0.004, 5.692, 8.587], [3.146, 2.542, 8.598], [0.003, 2.54, 8.602], [3.16, 0.586, 8.649], [0.005, 0.581, 8.661], [3.14, 7.656, 8.632], [6.271, 7.658, 8.646], [3.125, 5.15, 10.356], [0.038, 5.151, 10.361], [3.206, 10.222, 10.448], [3.121, 3.235, 10.449], [0.032, 3.232, 10.451], [6.275, 10.223, 10.466], [3.149, 8.333, 10.476], [6.179, 8.323, 10.508], [4.725, 5.606, 11.227], [1.58, 5.774, 11.271], [1.624, 0.487, 11.402], [4.744, 0.638, 11.414], [4.623, 7.659, 11.563], [1.579, 2.55, 11.656], [4.72, 2.738, 11.674], [1.514, 7.976, 11.741], [0.303, 9.163, 13.327], [4.834, 5.409, 13.285], [1.692, 5.329, 13.301], [4.904, 0.14, 13.502], [1.778, 0.293, 13.821], [0.112, 2.988, 14.498], [3.275, 3.024, 14.522], [0.167, 7.601, 14.625], [3.295, 7.613, 14.588], [4.828, 5.225, 16.176], [4.842, 1.417, 16.274], [4.832, 8.709, 16.698], [1.694, 5.216, 16.191], [1.69, 1.531, 16.45], [1.739, 8.753, 16.664], [0.099, 3.455, 17.943], [0.136, 0.159, 18.412], [0.14, 6.81, 18.099], [3.285, 3.454, 17.955], [3.27, 0.169, 18.421], [3.256, 6.798, 18.1], [4.842, 5.037, 20.062], [4.844, 2.015, 20.208], [4.846, 8.439, 20.04], [1.693, 5.049, 20.03], [1.695, 2.082, 20.156], [1.7, 8.451, 20.273]]}, "structure_relaxed_in_r2scan": {"lattice_angstrom": [[6.291, 0.0, 0.0], [0.0, 10.195, 0.0], [-3.041, 0.473, 38.506]], "species": ["Au", "Au", "Au", "Au", "Au", "Au", "Hf", "Au", "Hf", "Hf", "Hf", "Hf", "Ga", "Ga", "N", "N", "Ga", "Ga", "N", "N", "N", "N", "Al", "Al", "Al", "Al", "N", "N", "N", "N", "Ga", "Ga", "N", "N", "Ga", "Ga", "Al", "N", "Al", "N", "Al", "Al", "N", "N", "N", "N", "N", "N", "Ga", "Ga", "Ga", "Ga", "Al", "N", "Al", "N", "Al", "N", "Al", "N", "Ga", "N", "Ga", "N", "Ga", "N", "Ga", "N", "Al", "N", "Al", "N", "Al", "N", "Al", "N", "Ga", "N", "Ga", "N", "Ga", "N", "Ga", "N", "Al", "N", "Al", "N", "Al", "N", "Al", "N", "Ga", "N", "Ga", "N", "Ga", "N", "Ga", "N", "Al", "N", "Al", "N", "Al", "N", "Al", "N", "Ga", "N", "Ga", "N", "Ga", "N", "Ga", "N", "Al", "N", "Al", "N", "Al", "N", "Al", "N", "Ga", "N", "Ga", "N", "Ga", "N", "Ga", "N", "Al", "Al", "Al", "Al", "N", "N", "N", "N", "N", "N", "Ga", "Ga", "N", "N", "Ga", "Ga", "Al", "Al", "Al", "N", "N", "Al", "N", "N", "N", "N", "N", "N", "Ga", "Hf", "Hf", "Hf", "N", "Hf", "Hf", "Hf", "Hf", "Hf", "Hf", "Hf", "Hf", "Au", "Au", "Au", "Au", "Au", "Au", "Hf", "Hf", "Hf", "Hf", "Hf", "Hf", "Hf", "Hf", "Hf", "Hf", "Hf", "Hf"], "cartesian_positions_angstrom": [[6.353, 10.069, -16.774], [3.08, 10.074, -16.767], [0.068, 6.056, -16.625], [3.067, 6.059, -16.614], [3.209, 2.987, -16.186], [6.22, 2.983, -16.172], [1.575, 8.148, -15.458], [4.722, 8.051, -15.07], [1.573, 1.157, -14.483], [4.72, 0.555, -14.482], [4.716, 5.16, -14.351], [1.57, 4.853, -14.302], [0.164, 7.603, -13.225], [2.984, 7.603, -13.225], [3.128, 0.754, -13.18], [0.02, 0.754, -13.179], [3.388, 2.842, -13.181], [6.048, 2.842, -13.181], [0.019, 5.55, -13.077], [3.123, 5.55, -13.076], [6.293, 8.312, -11.418], [3.144, 8.313, -11.418], [3.14, 10.224, -11.405], [0.006, 10.223, -11.405], [6.289, 5.09, -11.252], [3.146, 5.09, -11.252], [6.279, 3.218, -11.276], [3.157, 3.218, -11.276], [4.718, 0.566, -10.47], [1.573, 0.568, -10.466], [4.718, 7.662, -10.487], [1.573, 7.666, -10.459], [1.572, 5.705, -10.397], [4.718, 5.706, -10.399], [1.573, 2.526, -10.451], [4.718, 2.525, -10.396], [4.718, 10.197, -8.643], [4.718, 8.307, -8.654], [1.573, 10.205, -8.64], [1.573, 8.313, -8.642], [1.572, 5.104, -8.594], [4.718, 5.111, -8.593], [1.573, 3.206, -8.623], [4.718, 3.214, -8.595], [6.29, 0.582, -7.729], [3.146, 0.582, -7.729], [3.144, 5.686, -7.701], [0.001, 5.686, -7.701], [6.289, 7.648, -7.728], [3.147, 7.648, -7.728], [0.004, 2.545, -7.708], [3.141, 2.545, -7.709], [3.146, 0.009, -5.906], [3.146, 8.309, -5.911], [3.145, 5.106, -5.892], [3.144, 3.212, -5.897], [-0.0, 0.009, -5.906], [-0.0, 8.309, -5.911], [0.0, 5.106, -5.892], [0.001, 3.212, -5.897], [1.573, 7.647, -4.994], [1.573, 5.681, -4.994], [1.573, 2.55, -4.994], [1.573, 0.584, -4.994], [4.718, 7.647, -4.994], [4.718, 5.681, -4.994], [4.718, 2.55, -4.994], [4.718, 0.584, -4.994], [4.718, 0.012, -3.178], [4.718, 8.314, -3.178], [4.718, 5.109, -3.178], [4.718, 3.217, -3.178], [1.573, 0.012, -3.178], [1.573, 8.314, -3.178], [1.573, 5.109, -3.178], [1.573, 3.217, -3.178], [3.145, 7.647, -2.27], [3.145, 5.681, -2.27], [3.145, 2.55, -2.27], [3.145, 0.584, -2.27], [0.0, 7.647, -2.27], [0.0, 5.681, -2.27], [0.0, 2.55, -2.27], [0.0, 0.584, -2.27], [0.0, 0.012, -0.454], [0.0, 8.314, -0.454], [0.0, 5.109, -0.454], [0.0, 3.217, -0.454], [3.145, 0.012, -0.454], [3.145, 8.314, -0.454], [3.145, 5.109, -0.454], [3.145, 3.217, -0.454], [4.718, 7.647, 0.454], [4.718, 5.681, 0.454], [4.718, 2.55, 0.454], [4.718, 0.584, 0.454], [1.573, 7.647, 0.454], [1.573, 5.681, 0.454], [1.573, 2.55, 0.454], [1.573, 0.584, 0.454], [1.573, 0.012, 2.27], [1.573, 8.314, 2.27], [1.573, 5.109, 2.27], [1.573, 3.217, 2.27], [4.718, 0.012, 2.27], [4.718, 8.314, 2.27], [4.718, 5.109, 2.27], [4.718, 3.217, 2.27], [0.0, 7.647, 3.178], [0.0, 5.681, 3.178], [0.0, 2.55, 3.178], [0.0, 0.584, 3.178], [3.145, 7.647, 3.178], [3.145, 5.681, 3.178], [3.145, 2.55, 3.178], [3.145, 0.584, 3.178], [3.145, 0.012, 4.994], [3.145, 8.314, 4.994], [3.145, 5.109, 4.994], [3.145, 3.217, 4.994], [0.0, 0.012, 4.994], [0.0, 8.314, 4.994], [0.0, 5.109, 4.994], [0.0, 3.217, 4.994], [1.569, 7.655, 5.913], [1.573, 5.692, 5.885], [1.573, 2.548, 5.897], [1.573, 0.586, 5.908], [4.719, 7.649, 5.904], [4.719, 5.686, 5.89], [4.719, 2.551, 5.9], [4.72, 0.59, 5.903], [1.573, 5.117, 7.687], [4.722, 5.114, 7.698], [4.724, 10.204, 7.715], [1.577, 10.206, 7.728], [1.575, 3.218, 7.712], [4.713, 8.314, 7.72], [4.725, 3.217, 7.721], [1.555, 8.316, 7.742], [3.144, 5.693, 8.573], [0.006, 5.695, 8.58], [3.148, 2.549, 8.615], [0.007, 2.549, 8.623], [3.158, 0.596, 8.623], [0.004, 0.591, 8.636], [3.14, 7.653, 8.637], [6.267, 7.656, 8.668], [3.126, 5.15, 10.374], [0.044, 5.15, 10.381], [3.206, 10.233, 10.442], [3.122, 3.235, 10.432], [0.038, 3.229, 10.442], [6.266, 10.236, 10.457], [3.153, 8.348, 10.431], [6.167, 8.337, 10.495], [4.73, 5.615, 11.208], [1.586, 5.832, 11.228], [1.62, 0.492, 11.371], [4.737, 0.651, 11.371], [4.594, 7.662, 11.59], [1.588, 2.551, 11.668], [4.717, 2.751, 11.691], [1.525, 8.046, 11.708], [0.343, 9.217, 13.337], [4.815, 5.406, 13.279], [1.684, 5.382, 13.256], [4.862, 0.105, 13.454], [1.764, 0.363, 13.867], [0.098, 3.063, 14.533], [3.248, 3.106, 14.552], [0.13, 7.601, 14.586], [3.3, 7.66, 14.479], [4.821, 5.362, 16.16], [4.806, 1.31, 16.158], [4.798, 8.632, 16.68], [1.678, 5.37, 16.134], [1.676, 1.556, 16.49], [1.726, 8.715, 16.631], [0.086, 3.521, 17.895], [0.102, 0.134, 18.332], [0.128, 6.844, 18.196], [3.267, 3.51, 17.91], [3.254, 0.14, 18.358], [3.223, 6.821, 18.204], [4.821, 5.032, 20.084], [4.825, 2.029, 20.13], [4.823, 8.502, 20.116], [1.671, 5.03, 20.1], [1.674, 2.008, 20.094], [1.672, 8.514, 20.335]]}}], "notes_on_the_results": {"notes": ["in cell 1 one or more of the contact's atoms have at least four N neighbours, as in their nitride, which the mixed layer's thickness can miss; the barrier is that of this reacted interface", "in its cell the two crystals have mixed, so the interface isn't abrupt: the barrier there is that of the mixed layer found, and not of the contact's own crystal and face, and the interface energy includes the heat of that reaction, as far as this thin cell and short search let it go", "the search could add or remove atoms at the chemical potentials given, as if from a reservoir, and the interface energy includes what that gained; had the two crystals been their only source, with pure elements left over or the alloy's proportions shifted, the same cells would give −0.03 J/m², or less if those elements reacted in turn"]}, "run_times": ["structure search with the learned potential PET-MAD, 2 runs (176 to 191 atoms): 543 to 834 s each on 16 vCPUs (AMD EPYC, Intel Xeon).", "r²SCAN relaxation in our DFT code (191 atoms): 642 s on 16 vCPUs (AMD EPYC).", "r²SCAN single point in our DFT code (191 atoms): 2,797 s on 16 vCPUs (AMD EPYC)."]}